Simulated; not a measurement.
{"material": "amorphous ZnSnO₃", "defect": "Mn in place of Sn", "method": "These results are calculated by density functional theory, in the hybrid HSE06 unless a key names another functional. The film is modelled by 6 periodic cells, with no surface, which were chosen from 8 for a low energy and a wide gap. First the learned potential PET-MAD-S 1.6 quenched them from the melt at about 60 K/ps, with springs to keep hot anions from pairing. r²SCAN then aged each by keeping whichever of over 100 local disturbances lowered it, and r²SCAN+rVV10 relaxed it to zero stress. Plain r²SCAN then relaxed its atoms once more. Each site is a random Sn atom of a cell. The film only relaxes about the defect, and isn't melted or annealed with it, so an impurity that was there during growth may be bonded otherwise. Our plane-wave PAW DFT code relaxed each charge at fixed volume and spin, first in r²SCAN (500 eV) from distorted starts and from the neighbouring charges' structures, and then in HSE06 (450 eV) from the best of those, at the k-point (¼, ¼, ¼), with Γ too for the band edges. Spin–orbit coupling and zero-point motion are left out. Charged cells have Kumagai and Oba's correction, and vertical levels that of Gake et al., both in our own code, with the film's dielectric constants from perturbation theory in r²SCAN, at Γ in one to three of its cells.", "known_error": "In our tests, mostly on vacancies, H and main-group guests in oxides and nitrides, a site's thermodynamic level in HSE06 moved by 0.05 eV in VASP at the same structures (root mean square), by 0.2 in a cell four times as large, and by 0.2 with 60% more starts, which moved a mean of six sites by 0.1. Most hardly moved, and a few by 1 eV or more. Those starts moved HSE06's vertical levels by 0.4 eV, and formation energies in both HSE06 and r²SCAN by 0.2, apart from two sites in Si₃N₄. Where we compared them, HSE06's gaps of such cells lay from about 1.5 eV under measured ones (SiO₂ and AlN) to about 1 over (Nb₂O₅), so whether a level near an edge is in a real film's gap isn't settled.", "check_against_measurements": "In HSE06, eleven vertical levels in amorphous oxides were 0.9 eV from measured absorption, photoemission and detrapping energies (root mean square), which misses our bar of 0.6, though an absorption also has the attraction that these leave out. The error in a change was 1.2 eV, against 2.1 for predicting none. HSE06's thermodynamic levels in two silicate glasses failed against redox potentials in melts: under 80% of pairs were in order, and changes were worse than predicting none. A melt compensates each charge and these cells don't, and the errors follow the defect's charge, by about 1 eV for each unit.", "definitions": "A level is the Fermi level at which two relaxed charges are equal in energy, whatever barrier lies between them. A vertical level keeps the atoms of its first charge, and has no attraction between electron and hole. Each method's edges are its own highest filled and lowest empty levels of the same cell with nothing added. They can be tail states, and they and the film's own traps can lie on the miscoordinated atoms that a fast quench leaves. U is the level at which a charge gains an electron less that at which it loses one. It is given only at sites where every carrier is on or beside the defect, and the spin on the Mn changes in both steps with no bond between anions made or broken, so its mean needn't be the difference of the mean levels. A carrier counts as spread if under about half of it lies in a sphere of 15 atoms' volume. So small a cell can't hold a shallow, hydrogen-like state. A state with no unpaired electron is spin-restricted. Each method has its own state of each charge, which is the lowest that it found, except that one with a spread carrier has to be 0.7 eV lower to count, and one with a carrier trapped elsewhere 0.5 eV. Charges that weren't tried can be lower, as the film itself can trap further carriers. A bond is any contact within 0.45 Å of the covalent radii's sum that no third atom bridges at over 80°. Formation energies have the Fermi level at the method's own valence edge, and exchange atoms with δ-Mn and grey Sn. They leave out what the glass itself gained, where undoing the defect shows a gain. If the Mn held all the change, its formal valence would be the charge plus 4. An atom's spin or share is that in its Voronoi cell.", "charges_tried": ["+1", "0", "−1", "−2"], "site": "3 of 6", "place_angstrom": [9.28, 0.36, 10.7], "bonds_of_the_Sn_that_was_there_in_r2scan": "O at 1.98, O at 2.01, O at 2.08, O at 2.10, O at 2.13, O at 2.14 Å", "the_host_cells_atoms_by_number_of_bonds_in_r2scan": {"O": {"2": 1, "3": 41, "4": 21}, "Sn": {"5": 8, "6": 13}, "Zn": {"3": 1, "4": 14, "5": 4, "6": 2}}, "structure_before_relaxing_made_from_the_r2scan_host": {"lattice_angstrom": [[10.747, 0.144, -0.182], [0.147, 10.526, 0.049], [-0.184, 0.046, 11.18]], "positions_angstrom": {"O1": [6.82, 2.32, 3.03], "O2": [4.35, 3.52, 1.99], "O3": [1.56, 0.94, 6.04], "O4": [7.08, 4.97, 2.16], "O5": [7.14, 5.18, 10.19], "O6": [6.42, 7.55, 11.11], "O7": [0.71, 6.9, 3.34], "O8": [3.23, 8.12, 7.2], "O9": [0.74, 7.63, 8.94], "O10": [10.51, 2.65, 7.23], "O11": [6.97, 9.9, 4.93], "O12": [10.38, 9.88, 4.13], "O13": [8.14, 3.71, 7.45], "O14": [9.22, 7.09, 1.08], "O15": [3.57, 2.72, 4.44], "O16": [8.65, 7.45, 4.79], "O17": [3.98, 8.42, 2.37], "O18": [5.56, 3.56, 8.51], "O19": [9.0, 10.28, 1.5], "O20": [3.34, 8.8, 10.35], "O21": [5.9, 2.5, 5.88], "O22": [1.92, 6.29, 5.55], "O23": [2.6, 9.15, 4.46], "O24": [1.3, 2.21, 9.91], "O25": [6.49, 4.95, 4.73], "O26": [5.84, 9.94, 0.78], "O27": [9.66, 2.1, 3.39], "O28": [3.05, 2.8, 7.58], "O29": [10.32, 4.84, 9.75], "O30": [8.89, 2.28, 9.84], "O31": [3.14, 5.52, 3.11], "O32": [10.57, 8.87, 6.55], "O33": [1.15, 9.35, 1.92], "O34": [1.94, 5.27, 8.32], "O35": [4.54, 6.24, 0.67], "O36": [6.33, 1.92, 11.17], "O37": [4.6, 0.31, 3.54], "O38": [4.3, 4.94, 6.59], "O39": [1.01, 3.81, 4.9], "O40": [1.94, 10.29, 8.63], "O41": [1.55, 3.63, 1.38], "O42": [9.92, 10.72, 8.69], "O43": [3.38, 4.0, 10.57], "O44": [7.91, 9.71, 10.26], "O45": [10.13, 5.88, 6.5], "O46": [10.47, 9.08, 10.67], "O47": [4.6, 10.59, 6.8], "O48": [6.67, 6.29, 7.18], "O49": [10.79, 1.36, 0.62], "O50": [6.79, 7.93, 2.67], "O51": [8.1, 8.82, 7.16], "O52": [8.65, 0.95, 5.89], "O53": [4.24, 0.82, 9.42], "O54": [1.63, 6.42, 0.53], "O55": [9.17, 5.02, 3.72], "O56": [5.76, 8.98, 8.79], "O57": [9.34, 3.94, 0.85], "O58": [4.66, 6.38, 8.94], "O59": [1.47, 1.1, 3.34], "O60": [4.83, 7.46, 4.8], "O61": [6.83, 0.99, 8.24], "O62": [3.39, 1.13, 1.27], "O63": [8.62, 7.1, 9.06], "Sn64": [8.69, 1.75, 7.75], "Sn65": [4.8, 8.21, 0.55], "Sn66": [8.45, 3.46, 2.54], "Sn67": [10.47, 0.45, 2.45], "Sn68": [0.3, 7.62, 1.49], "Sn69": [7.52, 6.29, 3.62], "Sn70": [10.86, 5.73, 4.62], "Sn71": [1.47, 1.63, 7.98], "Sn72": [6.08, 0.25, 10.08], "Sn73": [10.66, 3.22, 10.93], "Sn74": [2.84, 7.24, 4.0], "Sn75": [9.73, 8.71, 8.5], "Sn76": [3.09, 5.03, 1.15], "Sn77": [2.69, 2.49, 2.64], "Sn78": [3.8, 9.54, 8.42], "Sn79": [6.56, 6.97, 9.16], "Sn80": [8.96, 9.43, 5.39], "Sn81": [5.5, 9.03, 3.79], "Sn82": [6.33, 4.29, 6.68], "Sn83": [3.76, 4.58, 8.67], "Zn84": [6.49, 9.94, 7.06], "Zn85": [1.63, 7.0, 7.34], "Zn86": [8.45, 6.78, 6.69], "Zn87": [1.22, 9.57, 5.7], "Zn88": [3.29, 12.52, 10.73], "Zn89": [3.48, 0.83, 5.2], "Zn90": [1.49, 9.11, 10.17], "Zn91": [2.88, 10.1, 2.59], "Zn92": [0.2, 2.08, 5.11], "Zn93": [7.9, 8.67, 1.0], "Zn94": [4.91, 1.86, 7.58], "Zn95": [9.08, 5.74, -0.34], "Zn96": [4.62, 6.89, 6.7], "Zn97": [2.78, 4.05, 5.71], "Zn98": [1.08, 5.97, 9.87], "Zn99": [5.31, 3.67, 3.74], "Zn100": [6.99, 3.27, 9.94], "Zn101": [7.03, 1.41, 4.76], "Zn102": [5.46, 1.4, 1.66], "Zn103": [10.04, 4.49, 7.8], "Zn104": [6.26, 5.5, 0.57], "Mn105": [9.28, 0.36, 10.7]}}, "gap_in_hse06_ev": 2.51, "gap_in_r2scan_ev": 1.28, "levels": [{"charges": "+1/0", "above_valence_edge_in_hse06_ev": 0.68, "below_conduction_edge_in_hse06_ev": 1.83, "above_valence_edge_in_r2scan_ev": -0.1, "notes_on_hse06": ["Here a carrier lies mainly on the film's atoms beyond the defect's first neighbours at charge +1, in a trap that the film has anyway or that the defect made."]}, {"charges": "0/−1", "above_valence_edge_in_hse06_ev": 1.76, "below_conduction_edge_in_hse06_ev": 0.74, "above_valence_edge_in_r2scan_ev": 1.4}, {"charges": "−1/−2", "above_valence_edge_in_hse06_ev": 3.32, "below_conduction_edge_in_hse06_ev": -0.81, "notes_on_hse06": ["Here it lies above the conduction edge, so charge −2 is at best metastable."]}], "vertical_levels": [{"from_charge": "0", "to_charge": "−1", "above_valence_edge_in_hse06_ev": 3.31, "below_conduction_edge_in_hse06_ev": -0.8, "notes_on_hse06": ["Here it lies within the conduction band."]}, {"from_charge": "−1", "to_charge": "0", "above_valence_edge_in_hse06_ev": 0.47, "below_conduction_edge_in_hse06_ev": 2.04}, {"from_charge": "−2", "to_charge": "−1", "above_valence_edge_in_hse06_ev": 1.73, "below_conduction_edge_in_hse06_ev": 0.78}], "u_by_charge_in_hse06_ev": {"−1": 1.56}, "states_in_hse06": [{"charge": "+1", "unpaired_electrons": 2, "carriers": "some trapped elsewhere in the film", "lowest_of_the_charges_tried_at_fermi_levels": "below 0.68 eV", "formation_energy_in_r2scan_ev": -0.63, "correction_included_in_hse06_ev": 0.03, "bonds_of_the_added_Mn": "O at 1.81, O at 1.87, O at 1.90, O at 1.90, O at 1.98, O at 2.09 Å", "atoms_with_most_spin": [{"atom": "Mn105", "spin": 2.95}, {"atom": "O58", "spin": -0.63, "from_the_added_atom_angstrom": 6.7, "bonds": "Sn at 2.10, Sn at 2.13 Å"}, {"atom": "O8", "spin": -0.35, "from_the_added_atom_angstrom": 6.5, "bonds": "Zn at 1.93, Sn at 2.00, Zn at 2.02 Å"}], "other_minima": [{"uncorrected_energy_over_this_in_hse06_ev": 0.0, "unpaired_electrons": 4}, {"uncorrected_energy_over_this_in_hse06_ev": 0.15, "unpaired_electrons": 4}], "unpaired_electrons_tried_in_either_method": [0, 2, 4], "starts": {"HSE06": 5, "r²SCAN": 17}, "largest_force_ev_per_angstrom": 0.021, "relaxed_positions_of_atoms_that_moved_over_0.15_angstrom": {"O8": [3.55, 7.78, 7.61], "O12": [10.27, 9.91, 4.02], "O19": [9.04, 10.34, 1.26], "O22": [1.88, 6.46, 5.57], "O30": [8.85, 2.12, 9.9], "O44": [8.04, 9.78, 10.19], "O49": [10.81, 1.18, 0.44], "O58": [4.6, 6.4, 9.11], "Sn73": [10.64, 3.08, 10.86], "Zn87": [1.1, 9.65, 5.56], "Zn92": [0.31, 2.1, 4.92], "Zn96": [4.77, 6.82, 6.48], "Mn105": [9.34, 0.23, 10.64]}}, {"charge": "0", "unpaired_electrons": 3, "carriers": "on or beside the defect", "lowest_of_the_charges_tried_at_fermi_levels": "above 0.68 eV and below 1.76 eV", "formation_energy_in_r2scan_ev": -0.74, "bonds_of_the_added_Mn": "O at 1.81, O at 1.85, O at 1.90, O at 1.90, O at 1.98, O at 2.10 Å", "atoms_with_most_spin": [{"atom": "Mn105", "spin": 2.96}], "unpaired_electrons_tried_in_either_method": [1, 3], "starts": {"HSE06": 2, "r²SCAN": 10}, "largest_force_ev_per_angstrom": 0.017, "relaxed_positions_of_atoms_that_moved_over_0.15_angstrom": {"O19": [9.01, 10.34, 1.27], "O30": [8.84, 2.15, 9.9], "O44": [8.02, 9.78, 10.19], "O49": [10.79, 1.19, 0.44], "Zn92": [0.31, 2.06, 4.92]}}, {"charge": "−1", "unpaired_electrons": 4, "carriers": "on or beside the defect", "lowest_of_the_charges_tried_at_fermi_levels": "above 1.76 eV", "formation_energy_in_r2scan_ev": 0.67, "correction_included_in_hse06_ev": 0.21, "bonds_of_the_added_Mn": "O at 1.83, O at 1.91, O at 1.92, O at 2.07, O at 2.14, O at 2.44 Å", "atoms_with_most_spin": [{"atom": "Mn105", "spin": 3.75}], "unpaired_electrons_tried_in_either_method": [0, 2, 4], "starts": {"HSE06": 2, "r²SCAN": 12}, "largest_force_ev_per_angstrom": 0.011, "relaxed_positions_of_atoms_that_moved_over_0.15_angstrom": {"O30": [8.85, 2.41, 9.75], "O42": [9.89, 10.73, 8.84], "O49": [10.68, 1.26, 0.52], "Sn73": [10.57, 3.11, 10.83], "Mn105": [9.21, 0.23, 10.79]}}, {"charge": "−2", "unpaired_electrons": 5, "carriers": "on or beside the defect", "correction_included_in_hse06_ev": 0.62, "bonds_of_the_added_Mn": "O at 2.01, O at 2.05, O at 2.19, O at 2.23, O at 2.25, O at 2.33 Å", "atoms_with_most_spin": [{"atom": "Mn105", "spin": 4.59}], "other_minima": [{"uncorrected_energy_over_this_in_hse06_ev": 0.21, "unpaired_electrons": 5, "carriers": "some away from the defect"}, {"uncorrected_energy_over_this_in_hse06_ev": 0.21, "unpaired_electrons": 3, "carriers": "some away from the defect"}], "unpaired_electrons_tried_in_either_method": [1, 3, 5], "starts": {"HSE06": 4, "r²SCAN": 14}, "largest_force_ev_per_angstrom": 0.035, "relaxed_positions_of_atoms_that_moved_over_0.15_angstrom": {"O9": [0.49, 7.7, 8.94], "O12": [10.4, 10.09, 4.19], "O19": [8.94, 10.19, 1.64], "O28": [3.1, 2.74, 7.76], "O30": [8.9, 2.41, 9.74], "O32": [10.78, 8.71, 6.32], "O39": [1.0, 3.93, 4.81], "O51": [8.24, 8.79, 7.23], "O63": [8.52, 7.01, 9.14], "Sn75": [9.45, 8.79, 8.93], "Sn80": [9.09, 9.4, 5.46], "Zn85": [1.41, 7.19, 7.28], "Zn87": [1.28, 9.7, 5.62], "Zn89": [3.61, 0.97, 5.23], "Zn92": [0.36, 2.13, 4.97], "Zn97": [2.82, 4.35, 5.37], "Zn102": [5.56, 1.27, 1.66], "Mn105": [9.2, 0.46, 10.8]}}]}